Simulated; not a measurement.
{"material": "GaN with Zn on 8.33% of the cation sites and O on 8.33% of the anion sites, stress-free", "wanted": "its permittivity, stiffness and piezoelectric constants", "series": ["Wurtzites with 4 Zn on cation sites and 4 O on anion sites, in a cell of 48 formula units, stress-free: the host changes", "GaN with 4 X on cation sites and 4 O on anion sites, in a cell of 48 formula units, stress-free: the element X changes", "GaN with n Zn on cation sites and n O on anion sites, in a cell of 48 formula units, stress-free: the number n changes"], "method": "Plane-wave PAW DFT in our DFT code, at 0 K, in a neutral periodic cell of 48 formula units, Ga44Zn4N44O4, with a smooth cutoff centred at 570 eV (510 in HSE06). Structures were searched with the learned potential PET-MAD, and relaxed on the forces of r²SCAN+rVV10. The cations are in one fixed quasi-random arrangement. Vacancies and guest anions are on the lowest sites that a search of the stress-free phase found. The cell's a and c are relaxed, and it keeps its hexagonal shape. Values in r²SCAN, PBEsol, LDA and HSE06 are each relaxed again in that functional, on its own lattice. Gaps are between the last filled and the first empty level on four k-points that include Γ, after a search for lower electronic states. Optical permittivities and Born charges are by perturbation theory, on k-points that our DFT code refines. The ions' harmonic response, the stiffness and the Berry phases are by finite differences on a shifted 2×2×2 k-mesh, and in HSE06 on those four points.", "definitions": "Permittivities are relative and at fixed strain, stiffnesses are at fixed field, and piezoelectric constants are the proper ones. All are those of one domain, with no part from moving walls, hopping defects or a change of phase. Axis 3 is c, from a cation to the anion that it bonds along c, and the tensors are averaged about it. d33f = e33/C33 and e31f = e31 − e33·C13/C33 are a clamped film's, kt² = e33²/(e33² + ε₀·ε33·C33), and the sound speed is the longitudinal one at open circuit. The effective polar frequency is that at which one vibration with all the Born charges' strength would give the ions' part of the permittivity. The shifts are means along axis 3, for a field or a strain along it, and linearity is tested only there. Coordinations are Hoppe's effective ones.", "known_errors": ["Mean errors of r²SCAN+rVV10 against measurements at room temperature, with marks that were set beforehand: undoped wurtzites' stiffness, 5% on 15 values (mark 10%); undoped wurtzites' piezoelectric constants, 17% on 6 values (mark 20%); undoped wurtzites' static permittivity, 8% on 5 values (mark 15%); d33 in wurtzite alloys other than AlScN, 57% on 4 values (mark 30%), which misses; their gain in d33, 37% on 6 changes with doping (mark 50%); wurtzites' optical permittivity, 12% on 11 values (mark 10%) and 37% on 5 changes with doping (mark 50%), which misses.", "For GaN alone, the sizes were off by these amounts: static permittivity +0 to +1% (2 values); stiffness −2 to +5% (5 values); optical permittivity +1% (1 value).", "Most alloys' measured values are films' or resonators', and laboratories differ by up to about half, so that error may not all be the method's. Strained films, GaN's piezoelectric constants and hosts other than AlN, GaN and ZnO weren't checked against measurements.", "Against denser k-meshes, in three alloys, the semilocal permittivities, stiffnesses and e33 moved by 0.2% at most, and the shears' e by under 2%.", "In 8 polar cells VASP, along our DFT code's patterns of shifts, differed on average by 12.6% in the ions' part of ε33, 1.2% in e33 and 0.3% in C33.", "In 12 nitride alloys, the standard deviation between two or three quasi-random arrangements was 0 to 8% in e33, 1 to 12% in d33f and 0 to 5% in ε33."], "phases": {"wurtzite": {"static_permittivity_33": {"r²SCAN+rVV10": 10.67, "r²SCAN": 10.78, "PBEsol": 11.38, "LDA": 10.86, "HSE06": 10.42}, "static_permittivity_11": {"r²SCAN+rVV10": 9.64, "r²SCAN": 9.72, "PBEsol": 10.27, "LDA": 9.84, "HSE06": 9.36}, "optical_permittivity_33": {"r²SCAN+rVV10": 5.48, "r²SCAN": 5.47, "PBEsol": 5.99, "LDA": 5.78, "HSE06": 5.12}, "optical_permittivity_11": {"r²SCAN+rVV10": 5.31, "r²SCAN": 5.3, "PBEsol": 5.8, "LDA": 5.6, "HSE06": 4.98}, "e33_C_per_m2": {"r²SCAN+rVV10": 0.82, "r²SCAN": 0.75, "PBEsol": 0.77, "LDA": 0.84, "HSE06": 0.79}, "e31_C_per_m2": {"r²SCAN+rVV10": -0.44, "r²SCAN": -0.41, "PBEsol": -0.43, "LDA": -0.47, "HSE06": -0.41}, "e15_C_per_m2": {"r²SCAN+rVV10": -0.32, "r²SCAN": -0.29, "PBEsol": -0.29, "LDA": -0.32, "HSE06": -0.29}, "d33_pm_per_V": {"r²SCAN+rVV10": 2.9, "r²SCAN": 2.7, "PBEsol": 2.9, "LDA": 3.0, "HSE06": 2.8}, "d31_pm_per_V": {"r²SCAN+rVV10": -1.5, "r²SCAN": -1.4, "PBEsol": -1.6, "LDA": -1.6, "HSE06": -1.4}, "d15_pm_per_V": {"r²SCAN+rVV10": -3.5, "r²SCAN": -3.2, "PBEsol": -3.5, "LDA": -3.6, "HSE06": -3.1}, "d33f_pm_per_V": {"r²SCAN+rVV10": 2.14, "r²SCAN": 1.99, "PBEsol": 2.13, "LDA": 2.15, "HSE06": 2.08}, "e31f_C_per_m2": {"r²SCAN+rVV10": -0.66, "r²SCAN": -0.6, "PBEsol": -0.63, "LDA": -0.69, "HSE06": -0.61}, "thickness_coupling_kt2_percent": {"r²SCAN+rVV10": 1.8, "r²SCAN": 1.6, "PBEsol": 1.6, "LDA": 1.8, "HSE06": 1.7}, "C33_GPa": {"r²SCAN+rVV10": 383, "r²SCAN": 378, "PBEsol": 362, "LDA": 389, "HSE06": 380}, "C11_GPa": {"r²SCAN+rVV10": 345, "r²SCAN": 342, "PBEsol": 326, "LDA": 348, "HSE06": 347}, "C12_GPa": {"r²SCAN+rVV10": 135, "r²SCAN": 130, "PBEsol": 126, "LDA": 137, "HSE06": 131}, "C13_GPa": {"r²SCAN+rVV10": 100, "r²SCAN": 96, "PBEsol": 94, "LDA": 102, "HSE06": 97}, "C44_GPa": {"r²SCAN+rVV10": 90, "r²SCAN": 90, "PBEsol": 85, "LDA": 89, "HSE06": 93}, "sound_speed_along_c_km_per_s": {"r²SCAN+rVV10": 7.99, "r²SCAN": 7.96, "PBEsol": 7.79, "LDA": 7.97, "HSE06": 7.98}, "gap_eV": {"r²SCAN+rVV10": 2.11, "r²SCAN": 2.11, "PBEsol": 1.65, "LDA": 1.87, "HSE06": 2.99}, "lattice_constants_A": {"r²SCAN+rVV10": [3.182, 5.18], "r²SCAN": [3.19, 5.191], "PBEsol": [3.188, 5.192], "LDA": [3.157, 5.145], "HSE06": [3.192, 5.185]}, "what_explains_them_in_r²SCAN+rVV10": {"c_over_a": 1.628, "mean_u": 0.3767, "least_and_most_buckling_of_a_column_A": [0.58, 0.67], "volume_per_cation_site_A3": 22.71, "density_g_per_cm3": 6.107, "by_element": {"Ga": {"coordination": 4.0, "bond_A": 1.94, "bader_charge_e": 1.68, "born_charge_11_33_e": [2.64, 2.77], "shift_against_N_pm_per_MV_per_cm": 0.23, "shift_against_N_pm_per_percent_of_strain": 0.84}, "Zn": {"coordination": 3.9, "bond_A": 2.008, "bader_charge_e": 1.15, "born_charge_11_33_e": [1.95, 2.07], "shift_against_N_pm_per_MV_per_cm": 0.26, "shift_against_N_pm_per_percent_of_strain": 1.27}, "N": {"coordination": 4.0, "bond_A": 1.94, "bader_charge_e": -1.66, "born_charge_11_33_e": [-2.59, -2.72]}, "O": {"coordination": 3.8, "bond_A": 1.995, "bader_charge_e": -1.34, "born_charge_11_33_e": [-2.56, -2.66], "shift_against_N_pm_per_MV_per_cm": -0.07, "shift_against_N_pm_per_percent_of_strain": -0.04}}, "vacancies'_and_guest_anions'_sites": [{"what": "O", "bonded_sites": ["Ga", "Ga", "Ga", "Zn"], "nearest_dopant_A": 1.9}, {"what": "O", "bonded_sites": ["Ga", "Ga", "Ga", "Zn"], "nearest_dopant_A": 1.9}, {"what": "O", "bonded_sites": ["Ga", "Ga", "Ga", "Zn"], "nearest_dopant_A": 1.9}, {"what": "O", "bonded_sites": ["Ga", "Ga", "Zn", "Zn"], "nearest_dopant_A": 1.9}], "effective_polar_frequency_11_33_per_cm": [534, 512], "ions'_part_of_the_permittivity_33": {"linear": 5.19, "between fields of ±1 MV/cm": 5.19}, "with_the_ions_clamped": {"e33_C_per_m2": -0.85, "C33_GPa": 450}, "ions'_part_of_e33_C_per_m2": {"linear": 1.67, "between strains of ±0.5%": 1.67}}}}, "changes": {"from": "GaN, stress-free", "the wurtzite phase's static permittivity along c": {"r²SCAN+rVV10": 0.13, "r²SCAN": 0.15, "PBEsol": 0.19, "LDA": 0.16, "HSE06": 0.14, "methods_agree_on_the_sign": "yes"}, "the wurtzite phase's e33, in C/m²": {"r²SCAN+rVV10": 0.03, "r²SCAN": 0.02, "PBEsol": 0.02, "LDA": 0.03, "HSE06": 0.02, "methods_agree_on_the_sign": "yes"}, "the wurtzite phase's d33 with its plane clamped, in pm/V": {"r²SCAN+rVV10": 0.18, "r²SCAN": 0.17, "PBEsol": 0.17, "LDA": 0.17, "HSE06": 0.16, "methods_agree_on_the_sign": "yes"}, "the wurtzite phase's thickness coupling kt², in %": {"r²SCAN+rVV10": 0.2, "r²SCAN": 0.2, "PBEsol": 0.1, "LDA": 0.1, "HSE06": 0.1, "methods_agree_on_the_sign": "too close to tell"}, "the wurtzite phase's C33, in GPa": {"r²SCAN+rVV10": -21, "r²SCAN": -21, "PBEsol": -20, "LDA": -20, "HSE06": -21, "methods_agree_on_the_sign": "yes"}}, "r²SCAN+rVV10_structure_of_the_wurtzite_phase": {"cell_A": [[9.546, 0.0, 0.0], [0.0, 11.023, 0.0], [0.0, 0.0, 10.36]], "fractional_positions": {"Ga": "0.9992 0.0007 0.0000; 0.1668 0.2502 0.9994; 0.0008 0.1678 0.2497; 0.1651 0.4164 0.2517; 0.9948 0.0020 0.5012; 0.1676 0.2510 0.4999; 0.0005 0.1672 0.7495; 0.1627 0.4155 0.7516; 0.9990 0.5001 0.0000; 0.1649 0.7497 0.0004; 0.9975 0.6670 0.2495; 0.1654 0.9166 0.2442; 0.9997 0.4990 0.4993; 0.1662 0.7453 0.5007; 0.9986 0.6665 0.7498; 0.1671 0.9174 0.7511; 0.3328 0.0004 0.9993; 0.4998 0.2507 0.0000; 0.3319 0.1677 0.2505; 0.5021 0.4154 0.2435; 0.4994 0.2436 0.5011; 0.3342 0.1657 0.7499; 0.3341 0.4988 0.0009; 0.5003 0.7499 0.9940; 0.3295 0.6656 0.2528; 0.5004 0.9214 0.2523; 0.5018 0.7511 0.5010; 0.3324 0.6707 0.7519; 0.4988 0.9175 0.7501; 0.6673 0.0007 0.9990; 0.8330 0.2502 0.9990; 0.6677 0.1663 0.2494; 0.8328 0.4161 0.2490; 0.6666 0.9988 0.4994; 0.8338 0.2497 0.4999; 0.6652 0.1668 0.7486; 0.8320 0.4168 0.7494; 0.6657 0.4988 0.0013; 0.8337 0.7508 0.0005; 0.8336 0.9159 0.2497; 0.6726 0.5029 0.5026; 0.8312 0.7494 0.5006; 0.6671 0.6655 0.7497; 0.8332 0.9169 0.7499", "Zn": "0.3417 0.0043 0.5037; 0.5060 0.4127 0.7539; 0.3276 0.5034 0.4960; 0.6755 0.6631 0.2532", "N": "0.0005 0.0013 0.1892; 0.1664 0.2509 0.1868; 0.0011 0.1653 0.4382; 0.1614 0.4146 0.4375; 0.0010 0.0000 0.6873; 0.1678 0.2512 0.6888; 0.0001 0.1668 0.9376; 0.1668 0.4175 0.9385; 0.9998 0.5004 0.1878; 0.1672 0.7499 0.1892; 0.9991 0.6670 0.4383; 0.0006 0.5003 0.6880; 0.1658 0.7504 0.6874; 0.0000 0.6664 0.9376; 0.1655 0.9161 0.9401; 0.3323 0.9993 0.1895; 0.4998 0.2480 0.1897; 0.3321 0.1729 0.4350; 0.3317 0.9987 0.6946; 0.4987 0.2453 0.6847; 0.3333 0.1667 0.9393; 0.4987 0.4168 0.9453; 0.3342 0.5010 0.1917; 0.3349 0.6746 0.4367; 0.5056 0.9136 0.4351; 0.4990 0.7492 0.6906; 0.3323 0.6664 0.9398; 0.5002 0.9166 0.9404; 0.6668 0.9991 0.1871; 0.8341 0.2488 0.1875; 0.6679 0.1663 0.4373; 0.8327 0.4154 0.4374; 0.6667 0.9990 0.6880; 0.8336 0.2495 0.6879; 0.6662 0.1669 0.9375; 0.8334 0.4167 0.9376; 0.6667 0.4950 0.1879; 0.8384 0.7539 0.1854; 0.6652 0.6659 0.4437; 0.8345 0.9160 0.4381; 0.6704 0.5021 0.6865; 0.8337 0.7510 0.6894; 0.6666 0.6666 0.9399; 0.8335 0.9176 0.9376", "O": "0.1568 0.9127 0.4344; 0.5081 0.4134 0.4363; 0.4905 0.7546 0.1832; 0.3248 0.5052 0.6936"}}, "run_times": ["one phase's search with PET-MAD, and its r²SCAN+rVV10 relaxations in our DFT code, 2 runs (96 atoms): 782 to 1,842 s each on 4 vCPUs (AMD EPYC).", "r²SCAN+rVV10 relaxations and responses to fields and strains, for 1 phase, in our DFT code (96 atoms): 3,923 s on 16 vCPUs (AMD EPYC).", "the phases relaxed again in r²SCAN, in our DFT code, with steps from PET-MAD (96 atoms): 60 s on 8 vCPUs (Intel Xeon).", "r²SCAN relaxations and responses to fields and strains, for 1 phase, in our DFT code (96 atoms): 2,484 s on 16 vCPUs (AMD EPYC 9R45).", "the phases relaxed again in PBEsol, in our DFT code, with steps from PET-MAD (96 atoms): 109 s on 8 vCPUs (Intel Xeon).", "PBEsol relaxations and responses to fields and strains, for 1 phase, in our DFT code (96 atoms): 2,862 s on 16 vCPUs (AMD EPYC).", "the phases relaxed again in LDA, in our DFT code, with steps from PET-MAD (96 atoms): 102 s on 8 vCPUs (Intel Xeon).", "LDA relaxations and responses to fields and strains, for 1 phase, in our DFT code (96 atoms): 4,346 s on 16 vCPUs (Intel Xeon).", "HSE06 relaxations and responses to fields and strains, for 1 phase, in our DFT code (96 atoms): 8,298 s on 16 vCPUs (AMD EPYC)."]}